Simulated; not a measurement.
{"formula": "CuCd3Cl8", "space_group": "C2/m", "property": "refractive index and optical absorption", "method": {"name": "r²SCAN+rVV10 by independent particles, moved to HSE06's gap, without excitons, local fields, phonons or spin–orbit coupling", "program": "dft", "known_error": "We have no test on magnets, and in our tests on 54 other crystals with direct gaps over 1.2 eV, it missed the refractive index measured below the gap by 3% on average."}, "notes": ["The onsets share the error of HSE06's gap. In our tests on 44 magnetic insulators of 3d metals, HSE06 missed the measured gap, mostly an edge of absorption, by 0.7 eV on average, and was usually too wide.", "The remaining notes are on the crystal's structure and ground state.", "Without a U, the gap in r²SCAN+rVV10 of a compound with moments on an open d shell can be several times too narrow.", "r²SCAN+rVV10 can choose the wrong magnetic order, or give one to a crystal that really has none."], "caution": "Some of these results are doubtful; see the notes after them.", "values": {"refractive_index_at_long_wavelengths": 1.84, "electronic_permittivity": 3.38, "refractive_index_at_589_nm": 1.88, "refractive_index_at_589_nm_by_polarisation": {"at 18° from c": 1.84, "along b": 1.88, "at 19° from a": 1.93}, "birefringence_at_long_wavelengths": 0.076, "birefringence_at_589_nm": 0.087, "abbe_number": null, "onset_of_direct_absorption_at_1_per_μm_eV": 3.02, "onset_above_band_gap_eV": 0.57, "onset_of_direct_absorption_at_10_per_μm_eV": 3.34, "direct_absorption_at_589_nm_per_μm": 0, "efficiency_of_an_ideal_solar_cell_0.5_μm_thick_by_direct_absorption_percent": 4.1}, "structure": {"cell": {"a": 12.898, "b": 7.594, "c": 7.318, "beta": 127.57}, "sites": [["Cu", "2a", 0, 0, 0], ["Cd", "2b", 0, 0.5, 0], ["Cd", "4e", 0.25, 0.25, 0], ["Cl", "4i", 0.2235, 0, 0.2318], ["Cl", "4i", 0.2446, 0, 0.7504], ["Cl", "8j", -0.0027, 0.2444, 0.7551]], "relaxed_in": "r²SCAN+rVV10", "starting_structure": "a calculated one from the Alexandria database"}, "ground_state": {"method": "r²SCAN+rVV10", "program": "dft", "energy_above_hull_meV_per_atom": 30, "magnetic_order": "antiferromagnetic"}, "notes_on_the_results": {"notes": ["Every transition is moved up by 1.92 eV, which makes the least direct gap 2.46 eV, as in HSE06. That is also its band gap, to within 0.02 eV.", "The transition across r²SCAN+rVV10's least direct gap is forbidden or nearly so: its Kane energy 2|p|²/m is under 0.01 eV. No transition at that point up to 3.0 eV higher has a mean Kane energy of 1 eV.", "Direct absorption that is under 1 per μm, but can still matter in a thick piece, begins at the least direct gap of 2.46 eV.", "Some polarisation reaches 1 per μm at 2.99 eV, and at 3.08 eV all of them do, a spread of 0.09 eV. The first polarisation lies at 15° from c and the last at 13° from a, 80° apart.", "Up to 9 eV, the mean ε₂, smoothed by 0.1 eV, has peaks of 0.79 at 3.4 eV, 0.71 at 4.2 eV, 0.84 at 5.2 eV and 4.3 at 8.8 eV.", "The mean index rises by 0.0442 from 656 to 486 nm, for an Abbe number of 20.0, which doesn't count, since the crystal absorbs at or near those wavelengths.", "Sunlight (AM1.5G) offers 6.8 mA/cm² above the band gap of 2.45 eV, of which a film 500 nm thick on a mirror, with no reflection at its front, absorbs 2.1. With only the radiative loss of a perfect absorber with that gap, a film's efficiency would be 4.1%. That is as uncertain as the absorption near the edge.", "The shift exceeds the gap that it corrects, so the strength of the absorption near the edge is uncertain. Where that absorption is strong, the index is uncertain too, even at long wavelengths. In a magnet one shift for all transitions is crude, and those within an ion's own shell, which colour many such crystals, are missing. Local fields would lower the index and the absorption most for light polarised perpendicular to its layers. In our tests on four layered semiconductors, that index less the one within the layers was 0.2 to 0.6 too high, so a large birefringence may be half the real one, and a small one many times too small or of the wrong sign."]}, "run_times": {"this_property": ["HSE06 single point with band energies (24 atoms, 18 k-points, bands at 6 k-points, spin-polarised): 45 s on 32 vCPUs (Intel Xeon).", "r²SCAN+rVV10 single point with independent-particle optics (24 atoms, 72 k-points, 36-point k-mesh for the optics, 240 bands, k·p interpolation between the k-points, spin-polarised): 1.8 min on 16 vCPUs (Intel Xeon).", "r²SCAN+rVV10 single point with independent-particle optics (24 atoms, 72 k-points, 1 k-point for the optics, 36 empty bands, spin-polarised): 45 s on 16 vCPUs (Intel Xeon).", "Together these used 64 vCPU-minutes."]}}